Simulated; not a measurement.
{"formula": "Bi2ZnPdO6", "space_group": "R3", "property": "large polarons", "method": {"name": "r²SCAN, by Fröhlich's model and Feynman's solution of it, from the band masses, the Born charges and the vibrations at Γ", "program": "dft", "known_error": "In our tests on six simple semiconductors and halides, the electrons' coupling lay within 20% of the value that follows from measurements in five (listed by Devreese, arXiv:cond-mat/0004497) and was half of it in CuCl (whose measured phonon we took from memory), and holes, edges of d or f bands and compounds of Pb, Bi or Po weren't tested."}, "notes": ["Spin–orbit coupling is left out. Where an edge is made of the levels of Bi, other than s levels, it can change that carrier's mass severalfold, and the other values change with the mass.", "Masses are in electron masses, at the polar phonons' energy from each band edge, and α is the Fröhlich coupling. The model leaves out short-range forces, which can trap a carrier whatever its α.", "Here k is in the reciprocal vectors of the cell that is given.", "The remaining notes are on the crystal's structure and ground state.", "The gap of an oxide of Zn, Cd, In or tetravalent Sn in r²SCAN is often half the real one."], "caution": "Some of these results are doubtful; see the notes after them.", "values": {"electron_frohlich_coupling": 1.39, "electron_polaron_binding_meV": 59, "electron_polaron_mass_m_e": 0.86, "hole_frohlich_coupling": 2.44, "hole_polaron_binding_meV": 105, "hole_polaron_mass_m_e": 3.2, "mean_longitudinal_polar_phonon_meV": 42}, "structure": {"cell": {"a": 5.636, "c": 13.799}, "sites": [["Bi", "3a", 0, 0, 0], ["Bi", "3a", 0, 0, 0.4944], ["Zn", "3a", 0, 0, 0.226], ["Pd", "3a", 0, 0, 0.7133], ["O", "9b", 0.0989, 0.3493, 0.7865], ["O", "9b", 0.103, 0.7406, 0.2877]], "relaxed_in": "r²SCAN", "starting_structure": "a calculated one from the Alexandria database"}, "ground_state": {"method": "r²SCAN", "program": "dft", "energy_above_hull_meV_per_atom": 40, "magnetic_order": "none"}, "notes_on_the_results": {"notes": ["ε∞ is 8.45 and ε₀ is 36.3, and 1/ε∞ − 1/ε₀, as a mean over directions, is 0.0903. The longitudinal polar modes that screen most lie between 19 and 75 meV. One mean stands for them only roughly.", "Electrons, at the zone-boundary point k = (0, 0.5, 1): the conductivity mass is 0.66, and α uses ⟨√m⟩² = 0.68. Summed over the polar modes, α is 1.39, and with a mean phonon of 42 meV the length √(ħ/2mω) is 11.5 Å. The polaron is bound by 59.4 meV, and its mass is 0.86.", "Holes, at the zone-boundary point k = (0, 0, 1.5): the conductivity mass is 1.7, and α uses ⟨√m⟩² = 2.1. Summed over the polar modes, α is 2.44, and with a mean phonon of 41 meV the length √(ħ/2mω) is 6.7 Å. The polaron is bound by 105 meV, and its mass is 3.2. With the band's anisotropy, the coupling is taken to add to the polaron's mass as α = 3.16 would in a round band. By direction and band, the masses run from about 0.70 to 4.2 or more, so one mass stands for them only roughly. Another valley at the zone-boundary point k = (0, 0.5, 1), 0.06 eV further from the gap, is left out.", "With so narrow a calculated gap, ε∞ and a light band's mass can be far off, and the polarons' values with them."]}, "run_times": {"this_property": ["r²SCAN DFPT Γ-point phonons, permittivity and Born charges with their ground state (10 atoms, 6×6×6 k-mesh, further k-points of its own for the field's response): 62 s on 16 vCPUs (Intel Xeon).", "r²SCAN single point with band energies (10 atoms, 4×4×4 k-mesh, bands at 189 k-points): 18 s on 16 vCPUs (Intel Xeon).", "r²SCAN single point with band energies, 3 runs (10 atoms, 4×4×4 k-mesh): from 5 s to 10 s (both of those: bands at 9 k-points) on 4 vCPUs, summing to 25 s.", "Together these used 23 vCPU-minutes."]}}